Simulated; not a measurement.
{"material": "TiN(001) on LaPO₄(010) (monazite structure)", "family": "metal films on oxides and halides", "design": {"metal": "TiN(001)", "substrate": "LaPO4(010)"}, "interface": "TiN(001) on LaPO₄(010) (monazite structure)", "metal_structure": "rock salt", "model": "A clean film on a clean face, at 0 K. It is strained to a common cell with at least six of its atoms to a layer, and never to a smaller one or a multiple of that, even where the two lattices match, so it usually meets the face at many different sites. The work of adhesion is the work to part them, or twice the metal's surface energy if that is less. The contact angle follows from it by the Young–Dupré equation.", "method": "r²SCAN+rVV10 with PAW at 450 eV, in the DFT code. The learned potential PET-MAD searched for the face's reconstruction and the film's placing, and DFT relaxed the lowest that it found, with the ceramic's lower half held and the film's outer layers rigid. There is no dipole correction. Each material's crystal and surface energy, and an insulator's band edges, were calculated once beforehand, and aren't among this design's timed runs.", "check_against_measurements": {"summary": "The work of adhesion was compared with published wetting, mostly read at second hand (Harding 1970, Ogino 1973, Li 1992, Gladkikh 2015, and others). Nearly all is of liquid drops, whose works were divided by 0.78, the median ratio of the liquids' measured tensions to the calculated surface energies. On 46 pairs, changes were 0.73 J/m² off, against 0.84 for predicting none, but changes of substrate alone were no better than predicting none, and Fe, Co and Ni on silica came out about 1 J/m² too low. So the least change is supported only for a change of metal. A single contact angle, fitted to all pairs, does better, at 0.60. Pairs that reacted in the laboratory were left out, though some are allowed here, such as Ti on MgO. The angle was not scored, and the height and the barrier are unchecked. Three pairs that were found later, on Y₂O₃ and BaTiO₃, were missed by 0.4 to 0.6 J/m², and leave those figures nearly as they are. Only 16 of the listed crystals were compared, so the rest are unchecked, as are films of Sb, Bi and compounds.", "properties": {"work of adhesion": {"bar": "missed, with an error in a change of 0.73 J/m² where at most 0.45 was allowed, and 73% of signs right where 80% were needed", "least_change_taken_as_resolved": "0.8 J/m²"}}, "failed": {"a work of adhesion's change between two substrates": "an error in a change of 0.68 J/m², against a bar of 0.45 and 0.60 for predicting no change"}}, "known_limit": "The work to part is the strained film's, while the metal's surface energy is the unstrained one. The contact angle, the cap on the work of adhesion and any interface energy therefore mix the two, and may be biased where the strain changes the film's area by over 5%, as it does in this cell. The size of that bias wasn't calculated.", "warnings": ["The film is perfectly ordered, and none of its elements is let gather at a face. Its contact angle is only formal."], "work_of_adhesion_J_per_m2": 0.66, "work_to_part_J_per_m2": 0.66, "work_to_part_before_sides_relax_J_per_m2": 0.96, "work_to_part_by_PET_MAD_J_per_m2": 0.43, "contact_angle_degrees": 129, "metal_surface_energy_J_per_m2": 1.78, "ceramic_surface_energy_mean_of_both_faces_J_per_m2": 0.8, "first_layer_above_highest_ceramic_atom_angstrom": 2.05, "first_layer_to_nearest_ceramic_atom": {"N–O": {"least_angstrom": 2.84, "mean_angstrom": 3.02}, "N–La": {"least_angstrom": 2.88, "mean_angstrom": 3.94}, "N–P": {"least_angstrom": 3.02, "mean_angstrom": 3.95}, "Ti–O": {"least_angstrom": 2.08, "mean_angstrom": 3.15}, "Ti–La": {"least_angstrom": 3.43, "mean_angstrom": 3.94}, "Ti–P": {"least_angstrom": 3.35, "mean_angstrom": 3.96}}, "in_the_top_angstrom_of_a_cell_of_the_bare_face": "2 O and 1 P", "area_angstrom2": 86.2, "film_principal_strains": [0.0542, 0.0183], "angle_as_laid_between_film_shortest_in_plane_bond_and_face_shortest_repeat_degrees": 30.2, "k_mesh": [4, 2, 1], "electron_barrier_with_HSE06_edges_eV": 2.33, "ceramic_HSE06_gap_on_its_mesh_eV": 7.56, "barrier_range_over_the_middle_atoms_eV": 0.26, "barrier_definition": "The bulk's HSE06 conduction edge, lined up on the electrostatic potential at the slab's middle atoms, less the slab's r²SCAN+rVV10 Fermi level. The range is the span of those atoms' line-ups. That span is between single sites of a thin, relaxed slab, and isn't the mean's error. In 173 test designs the innermost atoms alone moved the mean by at most about 0.25 eV.", "bulk_HSE06_and_r2SCAN_edges_seconds_on_16_CPUs": 391, "crystals": ["LaPO₄ is indexed in P21/c, with a = 6.492 Å, b = 7.067 Å, c = 8.277 Å, β = 126.6°, as DFT relaxed it. It started from the Crystallography Open Database's entry 9001647, which PET-MAD relaxed first."], "structure_relaxed_by_PET_MAD": {"cell_angstrom": [[-4.403, -5.209, 0.0], [7.749, -10.419, 0.0], [0.0, 0.0, 33.246]], "elements": ["O", "O", "O", "O", "La", "La", "P", "P", "O", "O", "O", "O", "O", "O", "O", "O", "P", "P", "La", "La", "O", "O", "O", "O", "O", "O", "O", "O", "La", "La", "P", "P", "O", "O", "O", "O", "O", "O", "O", "O", "P", "P", "La", "La", "O", "O", "O", "O", "O", "O", "O", "O", "La", "La", "P", "P", "O", "O", "O", "O", "O", "O", "O", "O", "P", "P", "La", "La", "O", "O", "O", "O", "O", "O", "O", "O", "La", "La", "P", "P", "O", "O", "O", "O", "O", "O", "O", "O", "P", "P", "La", "La", "O", "O", "O", "O", "Ti", "Ti", "Ti", "Ti", "Ti", "Ti", "Ti", "Ti", "Ti", "N", "N", "N", "N", "N", "N", "N", "N", "N", "Ti", "Ti", "Ti", "Ti", "Ti", "Ti", "Ti", "Ti", "Ti", "N", "N", "N", "N", "N", "N", "N", "N", "N", "Ti", "Ti", "Ti", "Ti", "Ti", "Ti", "Ti", "Ti", "Ti", "N", "N", "N", "N", "N", "N", "N", "N", "N", "Ti", "Ti", "Ti", "Ti", "Ti", "Ti", "Ti", "Ti", "Ti", "N", "N", "N", "N", "N", "N", "N", "N", "N"], "positions_angstrom": [[-1.736, -5.684, 5.5], [2.139, -10.893, 5.5], [0.657, -6.499, 6.146], [4.531, -11.709, 6.146], [-2.857, -3.864, 6.584], [1.017, -9.073, 6.584], [-0.849, -6.452, 6.48], [3.025, -11.661, 6.48], [3.495, -5.45, 6.805], [7.369, -10.659, 6.805], [-1.267, -7.938, 6.654], [2.608, -13.147, 6.654], [-0.72, -2.805, 6.962], [3.155, -8.014, 6.962], [-0.926, -5.627, 7.815], [2.948, -10.836, 7.815], [-0.388, -1.489, 7.71], [3.487, -6.699, 7.71], [1.369, -4.27, 7.718], [5.243, -9.479, 7.718], [1.0, -1.769, 8.296], [4.874, -6.979, 8.296], [2.429, -6.371, 8.793], [6.303, -11.581, 8.793], [-3.036, -4.038, 8.957], [0.838, -9.247, 8.957], [-1.579, -8.7, 9.569], [2.296, -13.91, 9.569], [-1.92, -6.073, 10.035], [1.954, -11.283, 10.035], [-0.125, -8.757, 10.058], [3.749, -13.967, 10.058], [0.321, -4.531, 10.044], [4.196, -9.74, 10.044], [0.218, -7.334, 10.494], [4.092, -12.543, 10.494], [0.538, -2.122, 10.982], [4.413, -7.331, 10.982], [3.854, -15.007, 11.201], [-0.02, -9.798, 11.201], [0.166, -3.577, 11.26], [4.04, -8.786, 11.26], [2.226, -6.144, 11.27], [6.1, -11.353, 11.27], [-1.34, -3.531, 11.612], [2.534, -8.741, 11.612], [1.051, -4.177, 12.364], [4.926, -9.386, 12.364], [-1.58, -6.242, 12.478], [2.295, -11.452, 12.478], [0.805, -6.86, 13.27], [4.662, -12.094, 13.275], [-2.79, -4.27, 13.515], [1.117, -9.478, 13.543], [-0.704, -6.822, 13.594], [3.154, -12.045, 13.6], [3.416, -5.834, 13.715], [-0.513, -0.63, 13.68], [-1.072, -8.271, 13.914], [2.758, -13.489, 13.896], [-0.78, -3.095, 14.376], [3.107, -8.287, 14.381], [-0.877, -5.87, 14.813], [2.993, -11.094, 14.828], [-0.429, -1.678, 14.812], [3.45, -6.877, 14.859], [1.396, -4.36, 14.768], [5.227, -9.57, 14.815], [1.029, -1.783, 15.3], [4.866, -6.997, 15.438], [2.445, -6.365, 15.908], [6.368, -11.59, 15.914], [-3.082, -4.11, 15.982], [0.941, -9.314, 16.095], [-1.517, -8.771, 16.705], [2.253, -13.912, 16.626], [-1.96, -6.17, 17.068], [2.024, -11.432, 17.17], [-0.065, -8.942, 17.2], [3.689, -14.17, 17.121], [0.376, -4.77, 17.034], [4.234, -10.039, 17.215], [0.276, -7.595, 17.87], [4.033, -12.826, 17.805], [0.595, -2.444, 18.147], [3.861, -7.842, 18.426], [-4.013, -4.98, 18.043], [-0.014, -10.151, 18.174], [0.057, -3.873, 18.262], [4.115, -9.334, 18.606], [2.221, -6.151, 18.304], [6.136, -11.656, 18.303], [-1.456, -3.82, 18.384], [2.993, -10.159, 19.289], [0.714, -4.648, 19.422], [5.47, -9.536, 19.328], [-0.988, -8.842, 21.591], [0.195, -11.78, 21.593], [1.438, -14.638, 21.46], [2.701, -17.572, 21.642], [3.9, -20.436, 21.501], [-2.598, -12.95, 21.625], [-1.435, -15.803, 21.448], [4.298, -13.532, 21.582], [5.479, -16.41, 21.602], [0.988, -9.72, 21.463], [2.217, -12.622, 21.401], [3.484, -15.548, 21.421], [4.71, -18.387, 21.485], [-1.787, -10.926, 21.361], [-0.608, -13.75, 21.49], [0.684, -16.754, 21.383], [1.882, -19.578, 21.47], [-0.234, -6.862, 21.439], [-0.213, -6.814, 23.561], [1.029, -9.763, 23.567], [2.239, -12.637, 23.531], [3.42, -15.509, 23.552], [4.702, -18.463, 23.573], [-1.847, -10.885, 23.543], [-0.558, -13.84, 23.558], [0.626, -16.655, 23.523], [1.922, -19.601, 23.57], [-1.01, -8.871, 23.543], [0.204, -11.774, 23.541], [1.44, -14.659, 23.509], [2.674, -17.554, 23.563], [3.914, -20.452, 23.537], [-2.601, -12.929, 23.557], [-1.376, -15.828, 23.505], [4.267, -13.503, 23.534], [5.487, -16.402, 23.549], [-1.019, -8.875, 25.634], [0.214, -11.769, 25.634], [1.446, -14.664, 25.634], [2.679, -17.558, 25.634], [3.912, -20.452, 25.634], [-2.604, -12.927, 25.634], [-1.371, -15.821, 25.634], [4.264, -13.506, 25.634], [5.497, -16.4, 25.634], [1.006, -9.744, 25.634], [2.239, -12.638, 25.634], [3.472, -15.532, 25.634], [4.704, -18.426, 25.634], [-1.812, -10.901, 25.634], [-0.579, -13.795, 25.634], [0.654, -16.69, 25.634], [1.887, -19.584, 25.634], [-0.227, -6.849, 25.634], [-0.227, -6.849, 27.746], [1.006, -9.744, 27.746], [2.239, -12.638, 27.746], [3.472, -15.532, 27.746], [4.704, -18.426, 27.746], [-1.812, -10.901, 27.746], [-0.579, -13.795, 27.746], [0.654, -16.69, 27.746], [1.887, -19.584, 27.746], [-1.019, -8.875, 27.746], [0.214, -11.769, 27.746], [1.446, -14.664, 27.746], [2.679, -17.558, 27.746], [3.912, -20.452, 27.746], [-2.604, -12.927, 27.746], [-1.371, -15.821, 27.746], [4.264, -13.506, 27.746], [5.497, -16.4, 27.746]]}, "structure_relaxed_by_DFT": {"cell_angstrom": [[-4.403, -5.209, 0.0], [7.749, -10.419, 0.0], [0.0, 0.0, 33.246]], "elements": ["O", "O", "O", "O", "La", "La", "P", "P", "O", "O", "O", "O", "O", "O", "O", "O", "P", "P", "La", "La", "O", "O", "O", "O", "O", "O", "O", "O", "La", "La", "P", "P", "O", "O", "O", "O", "O", "O", "O", "O", "P", "P", "La", "La", "O", "O", "O", "O", "O", "O", "O", "O", "La", "La", "P", "P", "O", "O", "O", "O", "O", "O", "O", "O", "P", "P", "La", "La", "O", "O", "O", "O", "O", "O", "O", "O", "La", "La", "P", "P", "O", "O", "O", "O", "O", "O", "O", "O", "P", "P", "La", "La", "O", "O", "O", "O", "Ti", "Ti", "Ti", "Ti", "Ti", "Ti", "Ti", "Ti", "Ti", "N", "N", "N", "N", "N", "N", "N", "N", "N", "Ti", "Ti", "Ti", "Ti", "Ti", "Ti", "Ti", "Ti", "Ti", "N", "N", "N", "N", "N", "N", "N", "N", "N", "Ti", "Ti", "Ti", "Ti", "Ti", "Ti", "Ti", "Ti", "Ti", "N", "N", "N", "N", "N", "N", "N", "N", "N", "Ti", "Ti", "Ti", "Ti", "Ti", "Ti", "Ti", "Ti", "Ti", "N", "N", "N", "N", "N", "N", "N", "N", "N"], "positions_angstrom": [[-1.736, -5.684, 5.5], [2.139, -10.893, 5.5], [0.657, -6.499, 6.146], [4.531, -11.709, 6.146], [-2.857, -3.864, 6.584], [1.017, -9.073, 6.584], [-0.849, -6.452, 6.48], [3.025, -11.661, 6.48], [3.495, -5.45, 6.805], [7.369, -10.659, 6.805], [-1.267, -7.938, 6.654], [2.608, -13.147, 6.654], [-0.72, -2.805, 6.962], [3.155, -8.014, 6.962], [-0.926, -5.627, 7.815], [2.948, -10.836, 7.815], [-0.388, -1.489, 7.71], [3.487, -6.699, 7.71], [1.369, -4.27, 7.718], [5.243, -9.479, 7.718], [1.0, -1.769, 8.296], [4.874, -6.979, 8.296], [2.429, -6.371, 8.793], [6.303, -11.581, 8.793], [-3.036, -4.038, 8.957], [0.838, -9.247, 8.957], [-1.579, -8.7, 9.569], [2.296, -13.91, 9.569], [-1.92, -6.073, 10.035], [1.954, -11.283, 10.035], [-0.125, -8.757, 10.058], [3.749, -13.967, 10.058], [0.321, -4.531, 10.044], [4.196, -9.74, 10.044], [0.218, -7.334, 10.494], [4.092, -12.543, 10.494], [0.538, -2.122, 10.982], [4.413, -7.331, 10.982], [3.854, -15.007, 11.201], [-0.02, -9.798, 11.201], [0.166, -3.577, 11.26], [4.04, -8.786, 11.26], [2.226, -6.144, 11.27], [6.1, -11.353, 11.27], [-1.34, -3.531, 11.612], [2.534, -8.741, 11.612], [1.051, -4.177, 12.364], [4.926, -9.386, 12.364], [-1.58, -6.242, 12.478], [2.295, -11.452, 12.478], [0.811, -6.872, 13.233], [4.67, -12.113, 13.232], [-2.78, -4.271, 13.568], [1.128, -9.479, 13.596], [-0.693, -6.823, 13.59], [3.168, -12.05, 13.592], [3.39, -5.824, 13.678], [-0.527, -0.63, 13.645], [-1.057, -8.277, 13.9], [2.772, -13.496, 13.886], [-0.776, -3.087, 14.376], [3.1, -8.268, 14.392], [-0.861, -5.867, 14.8], [3.017, -11.086, 14.804], [-0.44, -1.658, 14.804], [3.444, -6.846, 14.85], [1.414, -4.323, 14.794], [5.235, -9.536, 14.84], [1.029, -1.736, 15.274], [4.886, -6.943, 15.371], [2.474, -6.316, 15.914], [6.363, -11.563, 15.901], [-3.089, -4.062, 15.975], [0.943, -9.267, 16.071], [-1.496, -8.666, 16.679], [2.256, -13.846, 16.608], [-1.974, -6.143, 17.092], [2.006, -11.392, 17.183], [-0.053, -8.876, 17.184], [3.679, -14.14, 17.121], [0.398, -4.731, 16.991], [4.232, -10.0, 17.125], [0.313, -7.553, 17.877], [4.024, -12.813, 17.84], [0.581, -2.412, 18.134], [3.936, -7.787, 18.342], [-4.034, -4.965, 18.018], [-0.023, -10.096, 18.143], [0.061, -3.853, 18.219], [4.134, -9.288, 18.516], [2.261, -6.128, 18.4], [6.11, -11.669, 18.362], [-1.454, -3.819, 18.343], [2.973, -10.069, 19.172], [0.711, -4.625, 19.372], [5.472, -9.526, 19.241], [-0.99, -8.866, 21.503], [0.22, -11.784, 21.502], [1.434, -14.649, 21.395], [2.736, -17.589, 21.554], [3.892, -20.454, 21.439], [-2.596, -12.991, 21.532], [-1.425, -15.822, 21.387], [4.292, -13.558, 21.48], [5.5, -16.418, 21.528], [0.999, -9.742, 21.396], [2.223, -12.643, 21.335], [3.497, -15.564, 21.349], [4.72, -18.407, 21.424], [-1.781, -10.953, 21.236], [-0.593, -13.782, 21.434], [0.694, -16.772, 21.281], [1.895, -19.6, 21.405], [-0.238, -6.883, 21.364], [-0.198, -6.827, 23.487], [1.037, -9.784, 23.495], [2.246, -12.657, 23.46], [3.412, -15.512, 23.478], [4.716, -18.486, 23.508], [-1.851, -10.905, 23.444], [-0.524, -13.848, 23.487], [0.629, -16.678, 23.436], [1.938, -19.615, 23.495], [-1.002, -8.89, 23.448], [0.211, -11.784, 23.444], [1.448, -14.674, 23.436], [2.682, -17.567, 23.47], [3.919, -20.466, 23.467], [-2.59, -12.95, 23.461], [-1.37, -15.843, 23.426], [4.275, -13.519, 23.431], [5.495, -16.415, 23.459], [-1.015, -8.888, 25.55], [0.218, -11.782, 25.55], [1.45, -14.677, 25.55], [2.683, -17.571, 25.55], [3.916, -20.465, 25.55], [-2.6, -12.94, 25.55], [-1.367, -15.834, 25.55], [4.268, -13.519, 25.55], [5.501, -16.413, 25.55], [1.01, -9.757, 25.55], [2.243, -12.651, 25.55], [3.476, -15.545, 25.55], [4.708, -18.439, 25.55], [-1.808, -10.914, 25.55], [-0.575, -13.808, 25.55], [0.658, -16.703, 25.55], [1.891, -19.597, 25.55], [-0.223, -6.862, 25.55], [-0.223, -6.862, 27.662], [1.01, -9.757, 27.662], [2.243, -12.651, 27.662], [3.476, -15.545, 27.662], [4.708, -18.439, 27.662], [-1.808, -10.914, 27.662], [-0.575, -13.808, 27.662], [0.658, -16.703, 27.662], [1.891, -19.597, 27.662], [-1.015, -8.888, 27.662], [0.218, -11.782, 27.662], [1.45, -14.677, 27.662], [2.683, -17.571, 27.662], [3.916, -20.465, 27.662], [-2.6, -12.94, 27.662], [-1.367, -15.834, 27.662], [4.268, -13.519, 27.662], [5.501, -16.413, 27.662]]}, "run_times": ["search of a film's placings with PET-MAD (168 atoms): 171 s on 16 vCPUs (AMD EPYC).", "r²SCAN+rVV10 relaxation of a slab, 5 runs (72 to 168 atoms): 25 to 1,122 s each on 16 vCPUs (AMD EPYC, Intel Xeon).", "r²SCAN+rVV10 levels of a slab (168 atoms): 98 s on 16 vCPUs (Intel Xeon)."]}